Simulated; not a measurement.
{"formula": "Rb2NaAlH6", "space_group": "Fm-3m", "property": "orbital make-up of the electronic states", "method": {"name": "r²SCAN, with Löwdin's projections of the states", "program": "our DFT code", "known_error": "In our tests on 61 crystals, our DFT code and VASP agreed within 0.05 eV on a centre and 1 point on a share nine times in ten, but another choice of orbitals often changes a share by 10 to 60% of itself, and typically moves a centre by 0.1 eV, or by 0.3 for an early metal's d and 0.7 for a metal's p."}, "notes": ["Our DFT code projects the states on free atoms' orbitals, made orthogonal by Löwdin's method, and our own script averages over energy, so counts and shares are approximate.", "A shell's centre is the mean energy of the middle 80% of its filled states, over all its element's atoms, and its marks are the means around their 10% and 90% points. Its count includes its share of the bonds, so a formally empty shell has one too.", "Energies are from the valence-band top, and states are counted down to −12 eV, or −17 for Rb 4p and Al 3p. A shell may have gaps between its marks, so its centre is a mean and needn't be a level. Weight in a distant band can pull a mark far out, and the centre too.", "The shares of the highest filled and the lowest empty state are means over any states that are degenerate with them. Those within 0.3 eV can differ, since a flatter band nearby can outweigh that state.", "These states are calculated without spin–orbit coupling, which would split Rb 4p.", "The remaining notes are on the crystal's structure and ground state.", "The gap in r²SCAN is typically 20 to 30% too narrow, by our tests."], "caution": "Some of these results are doubtful; see the notes after them.", "values": {"filled_shells": {"Rb 4p": {"electrons_per_atom": 6.0, "centre_eV": -10.19, "lower_mark_eV": -10.4, "upper_mark_eV": -9.9}, "Al 3p": {"electrons_per_atom": 2.1, "centre_eV": -2.38, "lower_mark_eV": -4.3, "upper_mark_eV": -2.1}, "H 1s": {"electrons_per_atom": 1.4, "centre_eV": -1.8, "lower_mark_eV": -4.9, "upper_mark_eV": -0.3}}, "shares_within_0.3_eV_of_the_valence_band_top_percent": {"H 1s": 97, "the rest": 3}, "shares_within_0.3_eV_of_the_conduction_band_bottom_percent": {"H 1s": 1, "Al 3p": 1, "the rest": 98}, "shares_of_the_highest_filled_state_percent": {"H 1s": 98, "the rest": 2}, "shares_of_the_lowest_empty_state_percent": {"the rest": 100}}, "structure": {"cell": {"a": 8.274}, "sites": [["Rb", "8c", 0.25, 0.25, 0.25], ["Na", "4a", 0, 0, 0], ["Al", "4b", 0.5, 0.5, 0.5], ["H", "24e", 0.2851, 0, 0]], "relaxed_in": "r²SCAN", "starting_structure": "a calculated one from the Alexandria database"}, "ground_state": {"method": "r²SCAN", "program": "our DFT code", "energy_above_hull_meV_per_atom": 0, "magnetic_order": "none"}, "notes_on_the_results": {"notes": ["The highest energy at which Rb 4p holds most of the states is −9.94 eV, and the next band begins 3.75 eV above that.", "The rest of the states lies in shells that aren't named, such as most elements' outer s, or in no orbital, as between the atoms. At the conduction-band bottom it is so large that the named shells are a poor description. Most metals' empty p shells aren't projected on, so their neighbours' counts and shares take in part of that weight."]}, "run_times": {"this_property": ["Our DFT code, r²SCAN single point with density of states (10 atoms, 6×6×6 k-mesh, 12×12×12 k-mesh for the density of states): 4 s on 16 vCPUs (Intel Xeon)."]}}